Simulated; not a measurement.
{"subject": "Diffusion of one Zn adatom on bare β-Si₃N₄(0001)", "series": ["Adatoms on bare β-Si₃N₄(0001), in which the adatom changes", "Zn adatoms on bare faces of compounds and semiconductors, in which the substrate changes"], "substrate": "The cell has H₁₈N₆₀Si₄₅ and one adatom, in 13.16 × 13.16 Å at 120°, and is 22.8 Å high. The slab was cut from the bulk crystal, with five atomic planes. Its lowest layers are held at the bulk's places, and their cut bonds are capped with H. Its top was annealed with the learned potential PET-MAD-S 1.6, and r²SCAN+rVV10 then chose among several forms. Its lattice constants are r²SCAN+rVV10's. This is the cleaved face, whose threefold Si and twofold N atoms have states in the gap. The crystal's own narrow channels run straight through the slab, to its held back. So a structure in which the slab's atoms have moved far can count some of that gain as binding. The clean slab was relaxed in each semilocal method, also from one random shake, which found nothing lower by over 0.02 eV.", "method": {"r²SCAN+rVV10": "Plane-wave PAW in the DFT code, with a cutoff of 510 eV (the middle of a smooth one), 2 × 2 k-points centred on Γ, Gaussian smearing of 0.01 eV extrapolated to zero, and a dipole correction. Spin is collinear, with a free moment. Each site and saddle is converged to 0.03 eV/Å on DFT's own forces, and each saddle's DFT curvature along its path is negative or nearly zero, unless a doubt says otherwise. Forces had an SCF tolerance of 1e-6 eV an atom, which is looser than the default. Each energy had the default, and the program's search for lower electronic states.", "rev-vdW-DF2": "Converged in the same way in the same cell, with a cutoff of 510 eV. r²SCAN+rVV10's points didn't give its barriers, so it had a search of its own, from those paths.", "PBEsol": "Converged in the same way in the same cell, with a cutoff of 510 eV. r²SCAN+rVV10's points didn't give its barriers, so it had a search of its own, from those paths.", "HSE06+D3(BJ)": "Single points on r²SCAN+rVV10's structures, at 510 eV, with the search for lower electronic states. D3 has its published weights, under which its coefficients can jump along a path, so the barriers are HSE06's without it. Only each route's highest saddle was repeated.", "search": "The learned potential PET-MAD-S v1.6.0 and then PET-OMat-S v1.0.0, corrected to this case's 120 r²SCAN+rVV10 points, proposed the structures. From 17 unlike places it found 3 sites and traced 4 paths between sites. Exchange with the surface's atoms isn't covered. Every energy here is DFT's, but which sites a saddle joins, and the stability of each point in other directions, rest on that corrected potential. One more round let routes stop at minima beneath the surface that lie above the lowest site, and gave no clearly lower route on the corrected potential.", "left_out": "The energies have no zero-point or thermal part, and no spin–orbit coupling. The cell is neutral, and the surface has no defects but those named."}, "known_errors": ["Against 87 measured barriers on flat faces, mostly of metals, r²SCAN+rVV10's median error is 26% (0.08 eV), more often too high than too low, which misses our mark of 20%. Between cases that share an adatom or a substrate and differ by over 0.1 eV, it has the right order in 169 of 186 pairs, with a mean error of 47% of the mean difference. The measurements have errors too, and those of different laboratories sometimes differ severalfold. Only 9 of them aren't on metals (Ge(001), Si(001), TiO2(110), graphene), and there the median error is 31% (0.09 eV), or 26% in PBEsol.", "Against 26 measured adsorption energies of metal atoms, nearly all on metals, r²SCAN+rVV10's median error is 26% (0.53 eV; always guessing the measured median gives 15%), and it binds too strongly in 21. That misses our mark of 10%.", "A harder search from other starts, begun on another potential, was made for 19 random cases of this sort (4 slower ones, on the less symmetric faces above all, had not ended, and may do worse). It changed 1 of 18 barriers by over 0.03 eV (+0.12 eV), and 3 more had a value in only one of the searches. Rearranged structures are only met by chance, and it met one over 0.1 eV below the usual search's lowest in 4 of those cases. In one its lowest site was 0.1 eV (3%) lower.", "Thicker or wider slabs of this sort weren't tried with an adatom."], "meanings": "An adsorption energy is from the clean slab and the free atom, and is negative where the atom binds. A barrier for hopping is the highest saddle on the lowest route that was found from the adatom's lowest site to a copy of it, less that site's energy. A structure counts as rearranged, and not as a site, if an atom of the slab has left its place, or if the adatom lies over 2 Å below where it would touch the slab from above (by covalent radii).", "doubts": ["Some of these results are doubtful; see the notes after them."], "energies_eV": {"barrier for hopping, in the easiest direction": {"r²SCAN+rVV10": 1.524, "rev-vdW-DF2": 1.212, "HSE06": 1.545}, "adsorption energy": {"r²SCAN+rVV10": -1.887, "rev-vdW-DF2": -1.4, "PBEsol": -2.112, "HSE06+D3(BJ)": -1.744}}, "not_found": ["PBEsol has no barrier for hopping in the easiest direction, as it didn't converge on a saddle at the top of the path."], "agreement_between_methods": ["The barrier for hopping spans 0.333 eV among these 3 methods, or 23% of their mean size.", "The adsorption energy spans 0.712 eV among these 4 methods, or 40% of their mean size.", "They agree on the sign of each energy that more than one of them gives."], "routes_in_r²SCAN+rVV10": {"barrier for hopping, in the easiest direction": "Routes of this height span the whole plane. On the corrected potential one of them has 5 moves, of 2.6, 0.7, 3.0, 0.7 and 2.6 Å, and advances by (6.6, 3.8) Å."}, "sites_and_saddles_in_r²SCAN+rVV10": {"lowest site": {"nearest_neighbours_A": "2 N at 2.01, 1 N at 2.08, 1 Si at 2.63, 1 Si at 2.64, 1 Si at 2.83", "height_over_the_clean_slab's_outermost_atom_A": -0.15, "most_displaced_atom_of_the_slab": "N, by 0.40 Å", "adatom's_Bader_charge_e": 1.1, "adatom's_Hirshfeld_moment_muB": 0.06, "cell's_moment_muB": 2.0, "highest_filled_and_lowest_empty_level_at_the_sampled_k_points_from_the_vacuum_eV": {"r²SCAN+rVV10": [-5.23, -3.56], "HSE06+D3(BJ)": [-5.58, -3.26]}, "atoms_around_the_adatom_A": "Zn 0.00 0.00 0.00; N -0.22 1.99 -0.13; N 1.81 -0.87 -0.15; N -1.72 -1.15 -0.13; Si 1.48 2.17 -0.05; Si 1.10 -2.40 -0.06; Si -2.81 0.05 -0.38; N 2.05 1.47 -1.58; N 0.20 -2.52 -1.58; Si 2.61 -0.17 -1.50; N -2.35 1.09 -1.61; Si -1.17 2.40 -1.50; Si -1.49 -2.21 -1.51; N 2.13 -0.98 -3.00; N -0.25 2.37 -3.00; N -1.97 -1.36 -3.00; Si 1.14 -2.40 -3.01; Si 1.49 2.22 -3.01; Si -2.71 0.20 -3.06"}, "saddle of the hop": {"energy_over_the_lowest_site_eV": 1.524, "nearest_neighbours_A": "1 N at 2.12, 1 N at 2.31, 1 N at 2.54, 1 Si at 2.68, 1 N at 2.97, 1 Si at 3.04", "height_over_the_clean_slab's_outermost_atom_A": 0.65, "most_displaced_atom_of_the_slab": "Si, by 0.40 Å", "adatom's_Bader_charge_e": 0.74, "adatom's_Hirshfeld_moment_muB": 0.52, "highest_filled_and_lowest_empty_level_at_the_sampled_k_points_from_the_vacuum_eV": {"r²SCAN+rVV10": [-4.98, -4.2], "HSE06+D3(BJ)": [-5.23, -3.85]}, "adatom's_rough_share_of_the_motion_along_the_path": 0.68, "atoms_around_the_adatom_A": "Zn 0.00 0.00 0.00; N -0.05 1.91 -0.90; N -0.31 -0.42 -2.24; N 1.59 -1.78 -0.86; Si 0.40 1.17 -2.37; N -2.43 -1.46 -0.88; Si 0.70 -1.86 -2.30; Si -2.07 -0.61 -2.30; N 2.11 0.91 -2.38; Si 3.17 1.06 -1.03; Si -0.89 3.30 -1.10; N -2.71 0.98 -2.35; Si -3.35 1.67 -0.82; Si 3.20 -1.84 -1.10; N -0.37 -3.22 -2.36; N 4.05 -0.41 -0.65"}, "other site 1": {"energy_over_the_lowest_site_eV": 0.079, "nearest_neighbours_A": "1 N at 1.98, 1 Si at 2.32", "height_over_the_clean_slab's_outermost_atom_A": 1.05, "most_displaced_atom_of_the_slab": "Si, by 0.32 Å", "adatom's_Bader_charge_e": 0.46, "adatom's_Hirshfeld_moment_muB": 0.0, "highest_filled_and_lowest_empty_level_at_the_sampled_k_points_from_the_vacuum_eV": {"r²SCAN+rVV10": [-5.57, -3.37]}, "atoms_around_the_adatom_A": "Zn 0.00 0.00 0.00; N -0.04 -1.50 -1.28; Si -0.91 1.73 -1.25; Si 0.41 -0.63 -2.75; N -0.29 0.94 -2.74; N 2.37 1.91 -1.27; Si -0.88 -2.87 -1.54; N -2.53 1.92 -1.28; N 2.12 -0.48 -2.71; N -0.09 3.33 -1.06; Si 1.56 3.28 -1.52; Si 2.81 1.11 -2.68"}}, "in_the_other_searches": {"rev-vdW-DF2": {"lowest site": {"nearest_neighbours_A": "1 N at 2.02, 1 Si at 2.35", "size_of_the_adatom's_moment_muB": 0.0}, "saddle of the easiest hop": {"nearest_neighbours_A": "1 N at 3.22, 1 N at 3.33, 1 N at 3.48, 1 N at 3.80, 1 Si at 4.08, 1 Si at 4.10", "size_of_the_adatom's_moment_muB": 0.0}}, "PBEsol": {"lowest site": {"nearest_neighbours_A": "1 N at 2.04, 1 N at 2.06, 1 N at 2.08, 1 Si at 2.85, 1 N at 2.91, 1 N at 2.92, 1 Si at 2.92, 1 Si at 2.93", "size_of_the_adatom's_moment_muB": 0.0}}}, "clean_surface": {"band_edges_on_a_Γ_centred_3x3_mesh_from_the_vacuum_eV": {"r²SCAN+rVV10": [-6.19, -3.34], "HSE06+D3(BJ)": [-6.75, -3.02]}, "the_same_at_the_k_points_of_the_adatom's_runs,_which_can_miss_the_edges": {"r²SCAN+rVV10": [-6.19, -3.35], "HSE06+D3(BJ)": [-6.75, -3.03]}}, "free_atom": {"moment_muB": {"r²SCAN+rVV10": 0.0, "rev-vdW-DF2": 0.0, "PBEsol": 0.0, "HSE06+D3(BJ)": 0.0}}, "notes_on_the_results": {"doubts": ["r²SCAN+rVV10 converged on a lower saddle than the one given, which the search's last paths don't include, so it may have missed a lower route.", "The search met a structure in which the atom has gone beneath the surface, or displaced or reacted with its atoms, and which is 0.04 eV lower in rev-vdW-DF2. So any barriers are those of a metastable adatom, and the barrier to that structure, which wasn't calculated, may be lower.", "In rev-vdW-DF2 and PBEsol a path between sites that is lower than the hop leads down into a rearranged structure, on the corrected potential. It wasn't counted as a hop, so the atom may well sink or react before it hops, and no rates are given.", "The separate search in rev-vdW-DF2 gave a lower barrier for hopping in the easiest direction. Its saddle isn't quite r²SCAN+rVV10's, so the difference may be a missed path's, and not the functional's.", "At the lowest site the atom lies within the top layers, with six or more of their atoms around it, so it is no ordinary adatom.", "In r²SCAN+rVV10 and HSE06+D3(BJ) the spin differs between a site and its saddle. The barrier assumes that it changes freely, and a crossing of the two states elsewhere on the path could lie higher."]}, "run_times": ["r²SCAN+rVV10 relaxation of a clean slab (123 atoms): 97 s on 16 vCPUs (AMD EPYC).", "search for sites and paths on the learned potential PET-MAD-S v1.6.0 (124 atoms): 609 s on 16 vCPUs (Intel Xeon).", "r²SCAN+rVV10 single points that steer the search in the DFT code, 17 runs (124 atoms): 30 to 350 s each on 16 vCPUs (AMD EPYC, AMD EPYC 9755, Intel Xeon).", "search for sites and paths on the learned potential PET-OMat-S v1.0.0, corrected to the DFT points so far, 22 runs (124 atoms): 314 to 4,055 s each on 16 vCPUs (AMD EPYC, Intel Xeon).", "r²SCAN+rVV10 points that settle a minimum, and its search for lower states, in the DFT code, 3 runs (124 atoms): 554 to 1,058 s each on 16 vCPUs (AMD EPYC, Intel Xeon).", "r²SCAN+rVV10 points that settle a saddle, and its search for lower states, in the DFT code, 11 runs (124 atoms): 227 to 3,563 s each on 16 vCPUs (AMD EPYC, Intel Xeon).", "r²SCAN+rVV10 single point of a clean slab, with the search for lower states, in the DFT code (123 atoms): 93 s on 16 vCPUs (AMD EPYC).", "r²SCAN+rVV10 states of a free atom in the DFT code (1 atoms): 29 s on 8 vCPUs (AMD EPYC).", "r²SCAN+rVV10 single point of a clean slab, for its band edges, in the DFT code (123 atoms): 9 s on one H200.", "r²SCAN+rVV10 single points for the adatom's vibrations in the DFT code, 2 runs (124 atoms): 616 to 632 s each on 16 vCPUs (Intel Xeon).", "rev-vdW-DF2 relaxation of a clean slab, 2 runs (123 atoms): 43 to 146 s each on 16 vCPUs (AMD EPYC).", "rev-vdW-DF2 single point of a clean slab, with the search for lower states, in the DFT code (123 atoms): 86 s on 16 vCPUs (AMD EPYC).", "rev-vdW-DF2 states of a free atom in the DFT code (1 atoms): 20 s on 8 vCPUs (AMD EPYC).", "rev-vdW-DF2 points that settle a minimum, and its search for lower states, in the DFT code, 5 runs (124 atoms): 199 to 1,339 s each on 16 vCPUs (AMD EPYC, AMD EPYC 9755, Intel Xeon).", "rev-vdW-DF2 points that settle a saddle, and its search for lower states, in the DFT code, 2 runs (124 atoms): 167 to 213 s each on 16 vCPUs (AMD EPYC).", "rev-vdW-DF2 single points that steer the search in the DFT code, 10 runs (124 atoms): 50 to 339 s each on 16 vCPUs (AMD EPYC, AMD EPYC 9755, Intel Xeon).", "PBEsol relaxation of a clean slab, 2 runs (123 atoms): 29 to 96 s each on 16 vCPUs (AMD EPYC).", "PBEsol single point of a clean slab, with the search for lower states, in the DFT code (123 atoms): 79 s on 16 vCPUs (AMD EPYC).", "PBEsol states of a free atom in the DFT code (1 atoms): 13 s on 8 vCPUs (AMD EPYC).", "PBEsol points that settle a minimum, and its search for lower states, in the DFT code, 7 runs (124 atoms): 83 to 1,405 s each on 16 vCPUs (AMD EPYC, Intel Xeon, Intel Xeon Platinum 8259CL, Intel Xeon Platinum 8488C).", "PBEsol points that settle a saddle, and its search for lower states, in the DFT code, 3 runs (124 atoms): 153 to 593 s each on 16 vCPUs (AMD EPYC, Intel Xeon).", "PBEsol single points that steer the search in the DFT code, 10 runs (124 atoms): 31 to 340 s each on 16 vCPUs (AMD EPYC, Intel Xeon, Intel Xeon 6975P-C, Intel Xeon Platinum 8488C).", "HSE06+D3(BJ) single point of a clean slab, with the search for lower states, in the DFT code (123 atoms): 34 s on one H100.", "HSE06+D3(BJ) states of a free atom in the DFT code (1 atoms): 50 s on 8 vCPUs (AMD EPYC).", "HSE06+D3(BJ) single point of a clean slab, for its band edges, in the DFT code (123 atoms): 9 s on one H100.", "HSE06+D3(BJ) single points, with the search for lower states, in the DFT code (124 atoms): 91 s on one H100."]}